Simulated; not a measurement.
{"title": "Cd dissolved in WSi₂", "series": ["Cd in silicides, between the sites", "Cd in silicides, on a metal's site", "Cd in silicides, on a non-metal's site", "Guests in WSi₂, between the sites", "Guests in WSi₂, on the Si site", "Guests in WSi₂, on the W site"], "method": "Plane-wave PAW DFT in our DFT code, in a neutral periodic cell of the ideal crystal, of fixed size, at 0 K, with no zero-point energy or spin–orbit coupling. The learned potential PET-OMat-S 1.0 proposed starting structures, and gives none of the values. r²SCAN relaxed them with quicker settings: a 2×2×2 k-mesh, a smearing of 0.2 eV, coarser grids, larger cores for a host's late metals, and plane waves that fade out around 390 eV. r²SCAN's energies are single points at those structures, on a 5×5×5 mesh (interpolated from a coarser one) with that cutoff at 390 eV and a search for lower electronic and magnetic states, and are extrapolated from a smearing of 0.1 eV to none. PBEsol, RPBE and optB86b-vdW gave single points on the coarse mesh, with spin only where r²SCAN has moments and with those structures stretched to each one's own lattice, and take r²SCAN's correction for the mesh.", "definitions": "A solution energy is that of putting one guest atom in the crystal, and is positive where that costs energy. The guest comes from hexagonal close-packed Cd. A removed host atom goes to a reservoir at either of two limits. Each is where the host meets that pure element (body-centred cubic W; diamond-cubic Si) or, if that comes first, where the other element's vacancies cost nothing. Each method has its own limits, which are named as in r²SCAN. These are outer bounds, which ignore antisites, the host's other compounds and any that the guest would form. A relaxation volume is by how much the defect would swell the crystal at a fixed shape (which the bulk modulus also assumes), from the cell's pressure. The strain energy is roughly what that swelling would take off the solution energy, and hasn't been taken off. A route's highest saddle includes the making of any vacancy, and so is its activation energy in equilibrium, along its easiest direction. Routes and sites that aren't listed aren't compared, and may be lower.", "known_errors": "These solution energies haven't been checked against measurements. Interstitials' barriers in compounds haven't been checked against measurements. In compounds, activation energies were on average 51% off the measured ones, and 9 of 10 were too high. That misses our mark for the values. In tests, a final mesh 1.6 times as dense moved 9 solution energies by 0.03 eV on average (0.9% of their size, and 0.06 eV at most). Cells of twice the size moved 15 solution energies by 0.05 eV on average (1.4% of their size, and 0.19 eV at most). VASP in our DFT code's place moved 9 solution energies by 0.01 eV on average (0.3% of their size, and 0.03 eV at most).", "doubts": ["Some of these results are doubtful; see the notes after them."], "host": {"name": "WSi₂", "structure": "tetragonal MoSi₂ type", "space_group": "I4/mmm (139)", "r²SCAN lattice constants, Å": [3.212, 3.212, 7.804], "r²SCAN bulk modulus, GPa": 234, "supercell": "192 sites, at least 15.03 Å from their images", "formation energy, eV per atom": {"r²SCAN": -0.31, "PBEsol": -0.45, "RPBE": -0.3, "optB86b-vdW": -0.31}, "r²SCAN mean Bader charges, e": {"W": 0.09, "Si": -0.04}, "r²SCAN chemical potentials, in eV from the pure elements'": {"W-rich": {"W": 0.0, "Si": -0.47}, "Si-rich": {"W": -0.94, "Si": 0.0}}}, "sites": {"on the W site": {"solution energy, eV": {"against pure W": {"r²SCAN": 5.07, "PBEsol": 4.68, "RPBE": 4.67, "optB86b-vdW": 4.56}, "W-rich": {"r²SCAN": 5.07, "PBEsol": 4.68, "RPBE": 4.67, "optB86b-vdW": 4.56}, "Si-rich": {"r²SCAN": 4.13, "PBEsol": 3.34, "RPBE": 3.76, "optB86b-vdW": 3.64}}, "agreement": "r²SCAN, PBEsol, RPBE and optB86b-vdW put its value against pure W from 4.56 to 5.07 eV, a spread of 10% of r²SCAN's value.", "in r²SCAN": {"guest's nearest atoms' distances, Å": {"Si": [2.71, 2.71, 2.72, 2.72, 2.72, 2.72, 2.72, 2.72, 2.72, 2.72], "W": [3.21, 3.21, 3.22, 3.22]}, "guest's Bader charge, e": 0.25, "guest's Bader volume, Å³": 14.4, "guest's moment, μB": 0.0, "relaxation volume, Å³": 9.3, "those distances in the perfect crystal, Å": {"Si": [2.61, 2.61, 2.61, 2.61, 2.61, 2.61, 2.61, 2.61, 2.61, 2.61], "W": [3.21, 3.21, 3.21, 3.21]}, "guest's distance from the site, Å": 0.0, "largest move of a host atom, Å": 0.12, "strain energy of the fixed cell, eV": 0.02, "atoms around the guest (x y z from it, Å)": "Si 0.00 0.00 2.71; Si 0.00 0.00 -2.71; Si -1.68 -1.68 1.31; Si -1.68 -1.68 -1.31; Si -1.68 1.69 1.31; Si -1.68 1.69 -1.31; Si 1.69 -1.68 -1.31; Si 1.69 -1.68 1.31; Si 1.69 1.69 1.31; Si 1.69 1.69 -1.31; W -3.21 0.00 0.00; W 0.00 -3.21 0.00; W 0.00 3.22 0.00; W 3.22 0.00 0.00"}}, "on the Si site": {"solution energy, eV": {"against pure Si": {"r²SCAN": 2.71, "PBEsol": 2.7, "RPBE": 2.67, "optB86b-vdW": 2.49}, "W-rich": {"r²SCAN": 2.24, "PBEsol": 2.03, "RPBE": 2.21, "optB86b-vdW": 2.03}, "Si-rich": {"r²SCAN": 2.71, "PBEsol": 2.7, "RPBE": 2.67, "optB86b-vdW": 2.49}}, "agreement": "r²SCAN, PBEsol, RPBE and optB86b-vdW put its value against pure Si from 2.49 to 2.71 eV, a spread of 8% of r²SCAN's value.", "in r²SCAN": {"guest's nearest atoms' distances, Å": {"Si": [2.61, 2.64, 2.64, 2.64, 2.64, 3.18, 3.18, 3.18, 3.18], "W": [2.69, 2.74, 2.74, 2.74, 2.74]}, "guest's Bader charge, e": 0.01, "guest's Bader volume, Å³": 13.9, "guest's moment, μB": 0.0, "relaxation volume, Å³": 8.3, "those distances in the perfect crystal, Å": {"Si": [2.58, 2.63, 2.63, 2.63, 2.63, 3.21, 3.21, 3.21, 3.21], "W": [2.61, 2.61, 2.61, 2.61, 2.61]}, "guest's distance from the site, Å": 0.04, "largest move of a host atom, Å": 0.12, "strain energy of the fixed cell, eV": 0.02, "atoms around the guest (x y z from it, Å)": "Si 0.00 0.00 2.61; Si -1.62 1.62 -1.30; Si 1.62 1.62 -1.30; Si 1.62 -1.62 -1.30; Si -1.62 -1.62 -1.30; W 0.00 0.00 -2.69; W 1.67 -1.67 1.38; W 1.67 1.67 1.38; W -1.67 -1.67 1.38; W -1.67 1.67 1.38; Si 3.18 0.00 0.05; Si 0.00 -3.18 0.05; Si -3.18 0.00 0.05; Si 0.00 3.18 0.05"}}, "added, as an interstitial": {"solution energy, eV": {"r²SCAN": 8.26, "PBEsol": 8.08, "RPBE": 8.02, "optB86b-vdW": 7.81}, "agreement": "r²SCAN, PBEsol, RPBE and optB86b-vdW put it from 7.81 to 8.26 eV, a spread of 5% of r²SCAN's value.", "in r²SCAN": {"form": "The guest is on a site of Si, 0.06 Å from its centre. An atom of Si (3.7 Å from the guest) lies off the sites, 2.18 Å from an atom of Si.", "guest's nearest atoms' distances, Å": {"Si": [2.51, 2.59, 2.63, 2.65, 2.7, 3.16, 3.17, 3.22], "W": [2.7, 2.73, 2.74, 2.74, 2.77]}, "guest's moment, μB": 0.0, "relaxation volume, Å³": 26.7, "atoms around the guest (x y z from it, Å)": "Si -1.68 1.19 -1.44; Si -0.04 0.01 2.59; Si 1.59 -1.63 -1.33; Si 1.63 1.58 -1.37; W 1.63 -1.66 1.36; Si -1.67 -1.66 -1.33; W -0.02 -0.01 -2.73; W 1.67 1.66 1.40; W -1.72 -1.65 1.36; W -1.74 1.69 1.34; Si 3.16 0.00 0.03; Si -0.04 -3.17 0.03; Si 0.42 3.19 0.07; Si -3.30 -0.04 0.05", "strain energy of the fixed cell, eV": 0.2}}}, "compared": {"W-rich": {"lowest of these sites": {"r²SCAN": "Si site", "PBEsol": "Si site", "RPBE": "Si site", "optB86b-vdW": "Si site"}, "each route's highest saddle over the guest on its lowest site, eV": {"as an interstitial": {"r²SCAN": 7.21, "PBEsol": 7.13, "RPBE": 6.92, "optB86b-vdW": 6.85}, "by Si vacancies": {"PBEsol": 2.47, "RPBE": 2.12, "optB86b-vdW": 2.26}}, "lowest of these routes": {"r²SCAN": "by Si vacancies", "PBEsol": "by Si vacancies", "RPBE": "by Si vacancies", "optB86b-vdW": "by Si vacancies"}}, "Si-rich": {"lowest of these sites": {"r²SCAN": "Si site", "PBEsol": "Si site", "RPBE": "Si site", "optB86b-vdW": "Si site"}, "each route's highest saddle over the guest on its lowest site, eV": {"as an interstitial": {"r²SCAN": 6.74, "PBEsol": 6.46, "RPBE": 6.47, "optB86b-vdW": 6.39}, "by Si vacancies": {"r²SCAN": 2.97, "PBEsol": 3.14, "RPBE": 2.58, "optB86b-vdW": 2.73}}, "lowest of these routes": {"r²SCAN": "by Si vacancies", "PBEsol": "by Si vacancies", "RPBE": "by Si vacancies", "optB86b-vdW": "by Si vacancies"}}}, "notes_on_the_results": {"doubts": ["In r²SCAN the guest and a vacancy on the Si sites still repel by 0.38 eV when 4.54 Å apart. If that comes from the cell's size, that site's solution, binding and activation energies are off by up to as much.", "With the quicker settings r²SCAN also found a structure 0.26 eV under the lowest interstitial, in which the defect has come apart or disordered the host. It isn't counted.", "The route as an interstitial has doubts, which its own record lists.", "The route by Si vacancies has doubts, which its own record lists."]}, "run_times": ["r²SCAN relaxation of the perfect supercell, in our DFT code (192 atoms): 130 s on 16 vCPUs (AMD EPYC).", "r²SCAN single points at the full cutoff, on the fine mesh with a search for lower electronic states, and on the coarse mesh, in our DFT code (192 atoms): 956 s on 32 vCPUs (AMD EPYC).", "single points in PBEsol, RPBE, optB86b-vdW, in our DFT code (192 atoms): 189 s on 8 vCPUs (AMD EPYC).", "relaxations of a reference crystal or molecule in each functional, in our DFT code, 8 runs (1 to 8 atoms): 4 to 53 s each on 8 vCPUs (AMD EPYC, AMD EPYC 9755, Intel Xeon 6975P-C).", "a search for single sites' forms with the learned potential PET-OMat-S 1.0, which only proposes structures, 2 runs (192 atoms): 41 to 49 s each on 4 vCPUs (Intel Xeon).", "r²SCAN relaxations of one site, in our DFT code, 2 runs (192 atoms): 184 to 263 s each on 8 vCPUs (AMD EPYC 9755).", "r²SCAN single points at the full cutoff, on the fine mesh with a search for lower electronic states, and on the coarse mesh, in our DFT code, 5 runs (192 to 193 atoms): 48 to 63 s each on one H100.", "single points in PBEsol, RPBE, optB86b-vdW, in our DFT code, 3 runs (192 to 193 atoms): 12 to 46 s each on one H100.", "a search for forms and paths with the learned potential PET-OMat-S 1.0, which only proposes structures (193 atoms): 2,213 s on 8 vCPUs (AMD EPYC).", "a stretch of the search for the lowest path, which is many r²SCAN relaxations and elastic bands, in our DFT code (193 atoms): 270 s on one H100."]}